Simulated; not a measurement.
{"formula": "InSiTe3", "space_group": "P-31m", "property": "vacancy", "of": {"defect": "Te vacancy", "charge": 0}, "method": {"name": "r²SCAN+rVV10 supercell, relaxed in a fixed cell", "program": "dft", "known_error": "In 25 pure metals the vacancy's energy was 0.3 eV from the measured one on average and up to 1.1 eV off, and five vacancies other than O's in compounds with a gap were 0.2 to 1.1 eV too low; no alloy or metallic compound was checked, and of magnetic compounds only two oxides, whose O vacancies were 0.3 and 0.9 eV too high."}, "notes": ["It is in a supercell of 60 atoms that repeats every 12.3 Å.", "In the compound the chemical potential of Te is at most its element's, and wherever it is lower, the vacancy costs less by as much.", "Only the neutral defect was calculated, though in a crystal with a gap a charged one may cost less.", "The values leave out spin–orbit coupling.", "The remaining notes are on the crystal's structure and ground state.", "Without spin–orbit coupling, a narrow gap in r²SCAN+rVV10 of a compound of Sb, Te, Hg or Tl can be too wide as well as too narrow.", "With spin–orbit coupling a gap in r²SCAN+rVV10 is usually too narrow, so it needn't be nearer the real one than the gap without."], "structure": {"cell": {"a": 7.077, "c": 7.213}, "sites": [["In", "2c", "1/3", "2/3", 0], ["Si", "2e", 0, 0, 0.1602], ["Te", "6k", 0.3388, 0, 0.2626]], "relaxed_in": "r²SCAN+rVV10", "starting_structure": "a calculated one from the Materials Project"}, "values": {"formation_energy_with_its_atom_put_in_its_element_eV": 1.77, "the_same_with_no_atom_moved_eV": 2.29, "element_as": "trigonal Te (space group P3_121)", "change_of_net_moment_muB": 0.0}, "ground_state": {"method": "r²SCAN+rVV10", "program": "dft", "energy_above_hull_meV_per_atom": 0, "magnetic_order": "none"}, "notes_on_the_results": {"notes": ["Relaxing moves the nearest atoms: 1 Si by 0.48 Å inwards; 2 In by 0.30 Å outwards on average.", "The crystal's gap in r²SCAN+rVV10 is 0.65 eV, and the vacancy leaves no level deep in it, and no free electrons or holes. Its filled levels lie in the valence band or near it, so any electrons that it frees have gone there.", "A learned potential (PET-OMat) gave DFT its first guess, and found no other low minimum by pushing the atoms around this vacancy. From the undistorted crystal, DFT reached the same energy."]}, "run_times": {"this_property": ["The learned potential PET-OMat, relaxations of a supercell with a vacancy (59 atoms, 1 defect position): 49 s on 16 vCPUs (AMD EPYC).", "r²SCAN+rVV10 relaxation in a fixed cell, 3 runs (9 k-points): from 4.2 min (60 atoms, 5 steps) to 8.4 min (59 atoms, 7 steps) on 16 vCPUs (AMD EPYC), summing to 18 min.", "r²SCAN+rVV10 single point, 6 runs (59 atoms): from 51 s (9 k-points) to 6.1 min (9 k-points, spin-polarised) on 16 vCPUs (AMD EPYC), summing to 17 min.", "r²SCAN+rVV10 single point, 2 runs (10 atoms): 11 s (162 k-points) and 20 s (54 k-points) on 4 vCPUs (AMD EPYC).", "Together these used 9.7 vCPU-hours.", "Its runs, timed or not, include those on the perfect crystal, but not any shared ones behind its element's energy."]}}